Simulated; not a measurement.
{"formula": "NOClF4", "space_group": "I4cm", "property": "electric field gradients and quadrupole couplings", "method": {"name": "r²SCAN+rVV10", "program": "dft", "known_error": "In our tests on 74 crystals, 83 quadrupole couplings of various elements lay typically 10% from the measured ones, and within 25% four times in five, though small ones can be far off."}, "notes": ["The gradients are for atoms at rest. Vzz is the tensor's principal value of largest size. A coupling is the size of eQVzz/h, for the isotope's tabulated quadrupole moment Q (Stone, IAEA, INDC(NDS)-0833, 2021). A site's number counts its element's sites in the structure's order.", "The remaining notes are on the crystal's structure and ground state.", "In a crystal of molecules, the gap in r²SCAN+rVV10 was typically 35 to 45% narrower than by G₀W₀ in our tests."], "values": {"sites": {"N": {"Vzz_1e21_V_per_m2": -13.4, "asymmetry": 0.0, "isotope": "14N", "quadrupole_coupling_size_MHz": 6.62, "highest_NQR_line_MHz": 4.96}, "Cl": {"Vzz_1e21_V_per_m2": -75.8, "asymmetry": 0.02, "Vzz_axis": "at right angles to c", "isotope": "35Cl", "quadrupole_coupling_size_MHz": 150, "highest_NQR_line_MHz": 74.9}, "O": {"Vzz_1e21_V_per_m2": -5.04, "asymmetry": 0.0, "isotope": "17O", "quadrupole_coupling_size_MHz": 3.12, "highest_NQR_line_MHz": 0.937}, "F1": {"Vzz_1e21_V_per_m2": 28.3, "asymmetry": 0.09}, "F2": {"Vzz_1e21_V_per_m2": 16.9, "asymmetry": 0.32}}}, "structure": {"cell": {"a": 6.019, "c": 10.552}, "sites": [["N", "4a", 0, 0, 0], ["Cl", "4b", 0.5, 0, 0.1707], ["O", "4a", 0, 0, 0.3979], ["F", "8c", 0.1444, 0.6444, 0.287], ["F", "8c", 0.1591, 0.6591, 0.0449]], "relaxed_in": "r²SCAN+rVV10", "starting_structure": "a calculated one from the Materials Project"}, "ground_state": {"method": "r²SCAN+rVV10", "program": "dft", "energy_above_hull_meV_per_atom": 0, "magnetic_order": "none"}, "notes_on_the_results": {"notes": ["Among the atoms of Cl, Vzz lies along 2 different directions.", "By Löwdin's projections, Cl's p orbital along the axis of Vzz holds 1.98 electrons, and the two across it 0.89 each on average. These counts move charge from anions to cations, so they compare only between sites with like neighbours, and to about 0.03 electron. In our tests such counts followed large changes of a gradient, but not always those of about 10%."]}, "run_times": {"this_property": ["r²SCAN+rVV10 single point with electric field gradients (14 atoms, 200 k-points): 26 s on 4 vCPUs (AMD EPYC).", "r²SCAN+rVV10 single point (14 atoms, 200 k-points): 30 s on 4 vCPUs (AMD EPYC).", "Together these used 3.7 vCPU-minutes."]}}